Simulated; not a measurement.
{"formula": "Rh3Ir3Pt", "space_group": "R-3", "property": "plasma frequency and Fermi velocity", "method": {"name": "r²SCAN", "program": "The DFT code and BoltzTraP2 26.3.1", "known_error": "In our tests on 28 metals, its plasma frequencies missed the measured ones by 13% in the median and were mostly too high, most of all in the magnets Fe and FeSn, at 1.7 and 2.6 times the measured."}, "notes": ["The sums over the Fermi surface are at 300 K, without spin–orbit coupling. The plasma frequency is Drude's, unscreened. All electrons are taken to have one mean free path λ, which isn't calculated. Correlations that make electrons heavier are left out."], "caution": "Some of these results are doubtful; see the notes after them.", "values": {"plasma_frequency_eV": 6.25, "rms_fermi_velocity_1e5_m_per_s": 4.39, "resistivity_times_mean_free_path_1e-16_ohm_m2": 6.06, "lowest_plasma_frequency_eV": 6.14, "highest_plasma_frequency_eV": 6.46, "resistivity_times_mean_free_path_along_best_axis_1e-16_ohm_m2": 5.84, "resistivity_times_mean_free_path_along_worst_axis_1e-16_ohm_m2": 6.17}, "structure": {"cell": {"a": 7.179, "c": 13.307}, "sites": [["Rh", "18f", 0.0439, 0.2368, 0.4174], ["Ir", "18f", 0.0487, 0.2371, 0.918], ["Pt", "6c", 0, 0, 0.2492]], "relaxed_in": "r²SCAN", "starting_structure": "a calculated one from the Alexandria database"}, "ground_state": {"method": "r²SCAN", "program": "dft", "energy_above_hull_meV_per_atom": 36, "magnetic_order": "none"}, "notes_on_the_results": {"notes": ["The plasma frequency is 6.14 eV in the ab plane and 6.46 along c, with a root mean square of 6.25. On their own k-mesh, these sums have 1.10 states per eV and atom at the Fermi level.", "The resistivity times λ is 6.17 × 10⁻¹⁶ Ω m² in the ab plane and 5.84 along c, with a harmonic mean of 6.06.", "These figures aren't quite converged: between the two densest k-meshes that were used, the lowest, the middle and the highest plasma frequency differ by 0.21, 0.21 and 0.16 eV, and their root mean square by 3%.", "A check of the slopes at some points suggests that the interpolation makes the plasma frequency about 3% too low."]}, "run_times": {"this_property": ["r²SCAN single point with band energies, 34 runs (14 atoms, 7×7×7 k-mesh): from 17 s (bands at 226 k-points) to 99 s (bands at 785 k-points) on 16 vCPUs, summing to 23 min.", "BoltzTraP2, band interpolation and Boltzmann transport, 4 runs (14 atoms): from 5 s (13 bands, 70 irreducible k-points) to 24 s (14 bands, 1,784 irreducible k-points) on 4 vCPUs (AMD EPYC), summing to 44 s.", "BoltzTraP2, band interpolation and Boltzmann transport, 2 runs (14 atoms, 14 bands): 72 s (4,586 irreducible k-points) and 12 min (13,352 irreducible k-points) on 32 vCPUs.", "Together these used 13 vCPU-hours."]}}